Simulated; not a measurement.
{"formula": "Nd2Si2O7", "space_group": "P2_1/c", "property": "dielectric response", "method": {"name": "r²SCAN perturbation theory, at 0 K", "program": "our DFT code", "known_error": "In our tests against measurements, in r²SCAN, electronic permittivities of main-group and closed-shell compounds were typically 4% too high (65 crystals), and static ones under 20 were 4% off (85, mostly measured at room temperature); in oxides with 4f in the core, three electronic ones were within 7% and four static ones under 30 were 1 to 22% off."}, "notes": ["The indices and the reflectance, at normal incidence, hold well below the gap and above the vibrations, and the polarisability is by Clausius and Mossotti's relation. A single permittivity is a mean over directions, and the single index and the reflectance follow from the mean electronic permittivity. The principal indices are listed lowest first, and the birefringence is their spread.", "Tensors have x along a and y in the plane of a and b, and a Born tensor is that of the atom at its site's listed position, with a row for each direction of the field. An element's sites are numbered in the structure's order.", "The listed frequencies are harmonic, at Γ and transverse, with each degenerate set given once. Stability away from Γ wasn't calculated.", "The remaining notes are on the crystal's structure and ground state.", "The measured crystal that matches it was made under high pressure, and may be only metastable at normal pressure.", "Nd is calculated as trivalent, with its 4f electrons held in the core, so their moment and levels are left out. Its PAW file is pslibrary's, regenerated with an added f projector that was set by agreement with VASP.", "The gap in r²SCAN is usually too narrow, but the 4f levels that are left out, above all Pr's and Tb's, can really lie inside a wide gap, and make the real one narrower still."], "structure": {"cell": {"a": 6.681, "b": 6.738, "c": 12.8, "beta": 108.46}, "sites": [["Nd", "4e", 0.0306, 0.1061, 0.3606], ["Nd", "4e", 0.3613, 0.1854, 0.1576], ["Si", "4e", 0.2055, 0.5745, 0.393], ["Si", "4e", 0.3948, 0.6743, 0.0852], ["O", "4e", 0.0022, 0.7178, 0.3358], ["O", "4e", 0.1619, 0.1071, 0.9634], ["O", "4e", 0.2231, 0.007, 0.5494], ["O", "4e", 0.2892, 0.504, 0.2928], ["O", "4e", 0.3034, 0.6738, 0.657], ["O", "4e", 0.3811, 0.0828, 0.3438], ["O", "4e", 0.4011, 0.7139, 0.4711]], "relaxed_in": "r²SCAN", "starting_structure": "a measured one from the Crystallography Open Database"}, "values": {"static_permittivity": 12.4, "electronic_permittivity": 3.46, "ionic_permittivity": 8.95, "refractive_index": 1.86, "principal_refractive_indices": [1.845, 1.854, 1.881], "birefringence": 0.036, "reflectance_below_the_gap": 0.09, "electronic_polarisability_Å3_per_formula_unit": 14.7, "static_permittivity_tensor": [[11.3, 0, 0.5], [0, 12.8, 0], [0.5, 0, 13.1]], "electronic_permittivity_tensor": [[3.46, 0, 0.04], [0, 3.41, 0], [0.04, 0, 3.51]], "born_charges_e": [{"site": "Nd1", "mean": 3.95, "tensor": [[4.21, 0.26, 0.14], [0.24, 3.66, 0.09], [0.12, 0.2, 3.99]]}, {"site": "Nd2", "mean": 4.03, "tensor": [[3.9, -0.28, -0.02], [-0.15, 3.98, -0.02], [0.04, -0.02, 4.22]]}, {"site": "Si1", "mean": 3.11, "tensor": [[3.0, -0.21, -0.06], [0.05, 3.13, -0.35], [0.02, -0.11, 3.2]]}, {"site": "Si2", "mean": 3.2, "tensor": [[3.12, 0.09, 0.21], [0.13, 3.2, 0.04], [0.11, -0.16, 3.28]]}, {"site": "O1", "mean": -2.08, "tensor": [[-2.31, 0.43, -0.14], [0.32, -2.06, 0.09], [-0.14, 0.02, -1.87]]}, {"site": "O2", "mean": -2.03, "tensor": [[-1.4, 0.39, -0.05], [0.39, -2.39, -0.19], [-0.06, -0.13, -2.32]]}, {"site": "O3", "mean": -2.14, "tensor": [[-2.03, 0.2, -0.12], [0.21, -2.26, 0.23], [-0.1, 0.16, -2.13]]}, {"site": "O4", "mean": -2.03, "tensor": [[-2.28, 0.06, 0.06], [0.1, -1.61, -0.07], [0.08, -0.09, -2.22]]}, {"site": "O5", "mean": -2.0, "tensor": [[-1.9, 0.04, 0.05], [0.03, -2.43, 0.22], [0.04, 0.17, -1.68]]}, {"site": "O6", "mean": -2.05, "tensor": [[-2.58, -0.17, -0.17], [-0.14, -1.51, 0.03], [-0.14, -0.01, -2.05]]}, {"site": "O7", "mean": -1.95, "tensor": [[-1.74, -0.08, 0.11], [-0.14, -1.71, -0.62], [0.04, -0.72, -2.41]]}], "infrared_active_frequencies_cm-1": [60, 72, 78, 98, 109, 125, 127, 144, 155, 168, 182, 185, 191, 194, 205, 221, 222, 242, 242, 248, 251, 268, 271, 281, 291, 309, 309, 325, 347, 361, 368, 378, 385, 427, 431, 435, 469, 474, 479, 492, 492, 505, 511, 525, 550, 554, 570, 722, 725, 844, 850, 873, 875, 901, 904, 912, 915, 944, 955, 976, 981, 996, 1033], "permittivity_that_each_adds": [0.55, 0.06, 0.16, 0.13, 0.13, 0.18, 0.19, 0.03, 0.16, 1.63, 0.08, 0.19, 1.25, 1.39, 0.0, 0.11, 0.02, 0.36, 0.0, 0.1, 0.03, 0.33, 0.01, 0.01, 0.03, 0.08, 0.08, 0.07, 0.03, 0.02, 0.04, 0.04, 0.01, 0.0, 0.08, 0.07, 0.04, 0.07, 0.14, 0.04, 0.06, 0.11, 0.01, 0.09, 0.01, 0.0, 0.01, 0.07, 0.0, 0.02, 0.04, 0.08, 0.12, 0.01, 0.03, 0.04, 0.04, 0.07, 0.0, 0.06, 0.06, 0.05, 0.01], "other_optical_frequencies_cm-1": [67, 75, 80, 84, 104, 105, 110, 124, 126, 144, 147, 157, 171, 175, 198, 202, 213, 217, 229, 234, 237, 242, 250, 264, 272, 279, 279, 290, 296, 318, 350, 351, 358, 364, 368, 391, 417, 433, 440, 457, 462, 490, 494, 509, 518, 524, 537, 545, 563, 568, 721, 726, 844, 844, 887, 894, 910, 911, 931, 936, 939, 943, 960, 981, 984, 999], "highest_polar_longitudinal_frequency_cm-1": 1050}, "ground_state": {"method": "r²SCAN", "program": "our DFT code", "energy_above_hull_meV_per_atom": 0, "magnetic_order_without_4f_moments": "none"}, "notes_on_the_results": {"notes": ["Of the 8.95 that the ions add to the mean permittivity, 1.63 comes from the vibration at 168 cm⁻¹ (kinetic energy 44% O, 39% Nd and 16% Si), 1.39 from that at 194 cm⁻¹ (50% O, 37% Nd and 13% Si) and 1.25 from that at 191 cm⁻¹ (57% O, 32% Nd and 11% Si). The lowest vibration that adds 0.1 or more is at 60 cm⁻¹ (73% Nd and 18% O), and adds 0.55. The polar vibrations' mean frequency, weighted by what each adds and taken over inverse squares, is 148 cm⁻¹.", "The lowest optical vibration's kinetic energy is 73% Nd and 18% O, and the highest one's 59% O and 41% Si.", "The structure's symmetry forbids piezoelectricity."]}, "run_times": {"this_property": ["Our DFT code, r²SCAN DFPT Γ-point phonons, permittivity and Born charges with their ground state (44 atoms, 24 k-points): 41 min on 16 vCPUs (Intel Xeon)."]}}